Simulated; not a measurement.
{"formula": "Cs2KPuO5", "space_group": "Immm", "property": "orbital make-up of the electronic states", "method": {"name": "r²SCAN+U (U = 1 eV on Pu), with Löwdin's projections of the states", "program": "dft", "known_error": "We haven't tested it with a U on an f shell, and without a U another choice of orbitals often changes a share by 10 to 60% of itself, and typically moves a centre by 0.1 eV, or by 0.3 for an early metal's d and 0.7 for a metal's p."}, "notes": ["The DFT code projects the states on free atoms' orbitals, made orthogonal by Löwdin's method, and our own script averages over energy, so counts and shares are approximate.", "A shell's centre is the mean energy of the middle 80% of its filled states, over all its element's atoms, and its marks are the means around their 10% and 90% points. Its count includes its share of the bonds, so a formally empty shell has one too.", "What a shell has below the lowest energy that is counted, as in the 2s bands of N, O and F, is left out, so its count can be short.", "Energies are from the valence-band top, and states are counted down to −12 eV, or −17 for Cs 5p and K 3p. A shell may have gaps between its marks, so its centre is a mean and needn't be a level. Weight in a distant band can pull a mark far out, and the centre too.", "The U lowers the filled states of the shell that it acts on and raises the empty ones, so these figures depend on its size.", "In reality the 5f states of Pu are much changed by spin–orbit coupling and by correlation, which are left out, so their figures are only a rough guide.", "The shares of the highest filled and the lowest empty state are means over any states that are degenerate with them. Those within 0.3 eV can differ, since a flatter band nearby can outweigh that state.", "The rest of the states lies in shells that aren't named, such as most elements' outer s, or in no orbital, as between the atoms. Most metals' empty p shells aren't projected on, so their neighbours' counts and shares take in part of that weight.", "The empty d shell of Cs isn't projected on, so the other atoms' shares take in part of that weight.", "The d shell of Pu is wide enough to take in part of the neighbours' states, so its weight in the filled states can be too high.", "These states are calculated without spin–orbit coupling, which would split Cs 5p.", "The remaining notes are on the crystal's structure and ground state.", "With spin–orbit coupling a gap in r²SCAN+U is usually too narrow, so it needn't be nearer the real one than the gap without.", "r²SCAN+U can choose the wrong magnetic order, or give one to a crystal that really has none."], "caution": "The crystal's structure or ground state is in some doubt; see the notes after the results.", "structure": {"cell": {"a": 4.331, "b": 6.287, "c": 13.75}, "sites": [["Cs", "4i", 0, 0, 0.2768], ["K", "2b", 0, 0.5, 0.5], ["Pu", "2d", 0.5, 0, 0.5], ["O", "2c", 0.5, 0.5, 0], ["O", "8l", 0, 0.2833, 0.0998]], "relaxed_in": "r²SCAN+U (U = 1 eV on Pu)", "starting_structure": "a calculated one from the Alexandria database"}, "values": {"filled_shells": {"Cs 5p": {"electrons_per_atom": 5.9, "centre_eV": -7.57, "lower_mark_eV": -8.3, "upper_mark_eV": -6.6}, "K 3p": {"electrons_per_atom": 6.0, "centre_eV": -12.6, "lower_mark_eV": -12.7, "upper_mark_eV": -12.5}, "Pu 6d": {"electrons_per_atom": 1.7, "centre_eV": -3.05, "lower_mark_eV": -5.1, "upper_mark_eV": -2.3}, "Pu 5f": {"electrons_per_atom": 4.8, "centre_eV": -1.82, "lower_mark_eV": -2.8, "upper_mark_eV": -0.8}, "O 2p": {"electrons_per_atom": 4.7, "centre_eV": -1.93, "lower_mark_eV": -3.3, "upper_mark_eV": -0.4}}, "shares_within_0.3_eV_of_the_valence_band_top_percent": {"O 2p": 82, "Pu 5f": 8, "the rest": 9}, "shares_within_0.3_eV_of_the_conduction_band_bottom_percent": {"Pu 5f": 76, "O 2p": 19, "the rest": 5}, "shares_of_the_highest_filled_state_percent": {"O 2p": 80, "Pu 5f": 9, "the rest": 11}, "shares_of_the_lowest_empty_state_percent": {"Pu 5f": 80, "O 2p": 15, "the rest": 5}}, "ground_state": {"method": "r²SCAN+U", "program": "dft", "energy_above_hull_meV_per_atom": 22, "magnetic_order": "antiferromagnetic"}, "notes_on_the_results": {"notes": ["The highest energy at which Cs 5p holds most of the states is −6.89 eV, and the next band begins 3.15 eV above that. The highest energy at which K 3p holds most of the states is −12.49 eV, and the next band begins 4.00 eV above that.", "The remaining notes are on the crystal's structure and ground state.", "The ground state's moments on plutonium are the spins alone, without the orbital moments that spin–orbit coupling brings. The real moments on plutonium, and their order, may be quite different, or they may vanish.", "The electrons with a U may settle in several states, and this is the lowest that a search found in this cell."]}, "run_times": {"this_property": ["r²SCAN+U single point with density of states (18 atoms, 4×4×4 k-mesh, 648-point k-mesh for the density of states, spin-polarised): 78 s on 16 vCPUs (Intel Xeon)."]}}